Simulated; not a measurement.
{"formula": "Ca4P2O", "space_group": "I4/mmm", "property": "band gap", "method": {"name": "HSE06, without phonons or spin–orbit coupling, but for the values that name the coupling", "program": "dft", "known_error": "In our tests on 150 semiconductors to which it gave 1 to 4 eV, HSE06 missed the measured gap by 0.3 eV on average, and was up to about 1 eV too narrow in ionic ones."}, "notes": ["Coordinates of k are in the reciprocal axes of the conventional cell."], "values": {"band_gap_eV": 2.05, "gap_type": "indirect", "valence_top_at": "Γ", "conduction_bottom_at": "zone-boundary point k = (0, 0, 1)", "least_direct_gap_eV": 2.3, "least_direct_gap_at": "zone-boundary point k = (0, 0, 1)", "band_gap_with_spin_orbit_eV": 2.04}, "structure": {"cell": {"a": 4.486, "c": 15.042}, "sites": [["Ca", "4c", 0, 0.5, 0], ["Ca", "4e", 0, 0, 0.1732], ["P", "4e", 0, 0, 0.3639], ["O", "2a", 0, 0, 0]], "relaxed_in": "r²SCAN", "starting_structure": "a calculated one from the Materials Project"}, "ground_state": {"method": "r²SCAN", "program": "dft", "energy_above_hull_meV_per_atom": 0, "band_gap_eV": 1.62, "magnetic_order": "none"}, "notes_on_the_results": {"notes": ["The gap with spin–orbit coupling is HSE06's, less the 0.01 eV that the coupling takes from the gap in r²SCAN on this structure."]}, "run_times": {"this_property": ["HSE06 single point with band energies (7 atoms, 75 k-points, bands at 1 k-point): 20 s on 16 vCPUs (AMD EPYC).", "r²SCAN+SOC single point with band energies (7 atoms, 75 k-points, with a search for the band edges): 23 s on 16 vCPUs (AMD EPYC).", "Together these used 11 vCPU-minutes.", "Of these, the runs added for a study of the band edges with spin–orbit coupling used 6.1 vCPU-minutes."]}}